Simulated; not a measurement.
{"formula": "SrCrC", "space_group": "P4/nmm", "property": "optical response and colour of a metal", "method": {"name": "r²SCAN+rVV10", "program": "dft", "known_error": "In our tests on 21 metals, its reflectance near 633 nm missed the measured one by 4 percentage points in the median, but by 19 to 28 in copper, TiN and AuAl₂, and in an earlier test by 38 in VN."}, "notes": ["The spectrum is that of independent particles, without local fields or spin–orbit coupling. The free electrons' damping isn't calculated, but taken as 0.1 eV. The transitions between bands are smeared by 0.1 eV, and their lifetimes, which would smooth peaks and dips, are left out.", "A reflectance is a flat surface's at normal incidence, and the colour is that of its mirror reflection in daylight. They and ε are means over polarisations. The film is free-standing and has that mean ε, and the sunlight is AM1.5G. The sphere is far smaller than the wavelength, and a value for a range is a mean over photon energy. The dip is the lowest clear local minimum from 390 to 750 nm, and its place is only rough.", "These are the figures of the magnetic order that is given, and can change much with that order. The plasma energy and colour can be far off if the moments are false. Local fields would change ε most for light polarised perpendicular to its layers.", "The lowest plasmon is taken as the first energy at which ε₁ rises through zero with an ε₂ under 2, or under 5 if that zero is sharp. The strongest peak of energy loss can lie far higher. Over 8 eV ε₁ often grazes zero, so the plasmon can be many eV wide, and another zero could have counted. Its energy hasn't been tested against measurement.", "The remaining notes are on the crystal's structure and ground state.", "r²SCAN puts the magnetic metals Cr, Fe and Co too low in energy beside many of their compounds, so one that has been made can seem unstable, most of all where that element is among its competing phases.", "r²SCAN+rVV10 can give a metal moments that are too large, or that the real one lacks, and can choose the wrong order."], "structure": {"origin_choice": 2, "cell": {"a": 3.664, "c": 8.831}, "sites": [["Sr", "2c", 0.25, 0.25, 0.2975], ["Cr", "2a", 0.75, 0.25, 0], ["C", "2c", 0.25, 0.25, 0.9047]], "relaxed_in": "r²SCAN+rVV10", "starting_structure": "a calculated one from the Alexandria database"}, "values": {"unscreened_plasma_energy_of_free_electrons_eV": 2.17, "least_unscreened_plasma_energy_over_polarisations_eV": 0.68, "polarisation_of_plasmon_and_onset": "across c", "lowest_plasmon_eV": 10.89, "interband_onset_eV": null, "reflectance_percent": {"450 nm": 27, "550 nm": 30, "633 nm": 40, "650 nm": 41}, "permittivity_at_633_nm": {"ε1": 0.34, "ε2": 9.3}, "dip_in_reflectance": {"wavelength_nm": 430, "reflectance_percent": 23}, "interband_ε2": {"0.5 eV": 34, "0.75 eV": 21, "1 eV": 13, "1.25 eV": 16, "1.5 eV": 9.6, "2 eV": 8.4, "3 eV": 5.7, "5 eV": 5.0}, "colour_CIELAB": {"L*": 63, "a*": 4, "b*": 7, "C*": 8}, "sunlight_absorbed_by_an_opaque_piece_percent": 59, "daylight_through_a_10_nm_film_percent": 52, "width_of_hyperbolic_range_eV": 0.0, "absorption_of_a_small_sphere_in_water_um2_per_um3": {"400 to 700 nm": 23, "700 to 1350 nm": 10}, "mean_interband_ε2_from_800_to_2500_nm": 18}, "ground_state": {"method": "r²SCAN+rVV10", "program": "dft", "energy_above_hull_meV_per_atom": 135, "magnetic_order": "antiferromagnetic"}, "notes_on_the_results": {"notes": ["The free electrons' plasma energy is 2.17 eV (2.6 across c and 0.7 along c). The plasmon is given for light polarised across c, where the crystal conducts best. That polarisation's ε₁ first rises through zero at 0.94 eV, but with an ε₂ of 15 that is too damped to count as a plasmon. The lowest zero that is sharp, or has little loss, is the plasmon at 10.89 eV. By axis, the lowest plasmons are: none under 8 eV (a zero at 0.94 eV is too damped) across c and 2.78 eV (a zero at 1.02 eV is too damped) along c.", "Up to 8 eV, the mean ε₂ of the transitions between bands has local peaks of 6.2 at 3.2 eV, 6.9 at 4.1 eV, 7.0 at 5.3 eV and 5.8 at 6.8 eV. For light polarised across c, the ε₂ of the transitions between bands is already over 1 at 0.3 eV, the lowest energy that is looked at, so no onset is given. A clear window, in which it stays under 1 just above the plasmon, is looked for only where the plasmon lies under 5 eV.", "At 633 nm, by axis, ε is −0.42 + 7.7i across c and 1.8 + 12i along c. Depending on the polarisation, it reflects 39% across c and 43% along c, a contrast of 4 points.", "Between 0.5 and 5 eV, a small sphere of it in water absorbs with its most prominent peak at 2.72 eV, where its cross-section for each volume is 30 μm² per μm³ and ε is −0.77 + 4.5i for the polarisation that absorbs most. By 5 eV that cross-section has risen further, to 41. The sphere's plasmon needs ε₁ near −3.5 and a small ε₂.", "From 5.28 eV to 6.24 eV, ε₁ is negative for one polarisation and positive for another, and that is the widest of several such stretches. But to count as hyperbolic it has to be larger in size than ε₂ in both, and no such range is 0.05 eV wide. Within that stretch it comes nearest at 5.76 eV, where ε is −1.3 + 5.0i across c and 3.1 + 5.5i along c."]}, "run_times": {"this_property": ["r²SCAN+rVV10 single point with independent-particle optics (12 atoms, 392 k-points, 167 bands, k·p interpolation between the k-points, spin-polarised): 2.1 min on 16 vCPUs (Intel Xeon)."]}}